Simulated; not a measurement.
{"step": "Al(N(CH3)2)(CH3)* → Al(N(CH3)2)* + CH3*", "face": "Al₃Sc(111)", "about": "Part of a network of reactions for the thermal atomic layer deposition of Al3Sc on itself. The slab was cut from the crystal at rev-vdW-DF2's lattice (a = 4.094 Å), and is 7.3 Å thick, with its lowest 50% of atoms held and Al and Sc outermost. In rev-vdW-DF2 it had the lowest surface energy of 9 endings of 5 low-index faces that aren't polar, each in its smallest cell, at chemical potentials midway between those of the film's equilibria with its two neighbouring solids. In rev-vdW-DF2's tests of this slab with Cl, CO and an adatom, a finer k-mesh than the energies' moved an energy of adsorption by up to 0.03 eV (2.3%), a wider cell (where the site was the same) by 0.04 eV (2.8%), and more held layers by 0.11 eV (7.6%), where the percentages are of those energies' mean size.", "method": "Plane-wave PAW DFT in our DFT code. rev-vdW-DF2 made the structures and vibrations, from starts that learned potentials proposed, and r²SCAN+rVV10, optB88-vdW and RPBE are single points on those structures. optB88-vdW is close kin to rev-vdW-DF2, so their agreement shows little, and RPBE has no dispersion, so it binds large fragments too weakly. A star marks what is adsorbed. Each fragment is alone in its cell on a clean face, where a film that grows is crowded and rough. Energies are electronic, with no zero-point energy unless they say so. The slab is Al48Sc16, with its lowest 32 atoms held, in a cell of 1.16 nm² by 25 Å, with a dipole correction. Its k-mesh is 2×2 shifted for structures and 3×3 shifted for energies, which are extrapolated from a Gaussian smearing of 0.2 eV. Each energy had a search for lower electronic states. rev-vdW-DF2's also tested for a magnet, and the other methods have spin only where it found one. Wavenumbers are with the slab held still, so by the reduced mass the stretch of a bond to one of its atoms is too low, by up to about half where that atom is much the lighter. Reactants and products are each at their lowest found, and apart, from runs that aren't among those timed here. Atoms count as bonded within 1.22 times the sum of their covalent radii plus 0.1 Å, and hollows of different stacking aren't told apart.", "search": "The learned potential PET-MAD began 18 scans and 40 guesses with the bonds half made, and refined the lowest, which it also tried at 24 other places. Another learned potential climbed from 32 copies of the lowest tops. DFT tried 4 of the lowest paths, and a lower one may exist. Moves between sites and conformers are taken to be faster than the step. One calculator jumped between all these structures, which is the likely cause of any warning on its trajectory's energy.", "known_errors": ["Against 15 barriers of small molecules on Ru, Rh, Ir and NiAl, derived from measurements (three are those of functionals that match molecular beams, one of them RPBE), the mean absolute error was 0.41 eV (46% of the mean size) in rev-vdW-DF2, 0.50 (55%) in r²SCAN+rVV10, 0.35 (39%) in optB88-vdW and 0.16 (18%) in RPBE. On average rev-vdW-DF2 put the 7 from the gas 0.56 eV (77%) too low, the 5 splittings on the surface 0.29 eV (31%) too low and the 3 recombinations 0.28 eV (22%) too high. In rev-vdW-DF2, 29 differences between them of over 0.2 eV (0.87 on average) were 58% off, and 86% had the right sign. So rev-vdW-DF2 missed our pass mark (0.2 eV and 25%, with differences under 50% off and 85% right in sign). RPBE met it. Trends between faces are barely tested. No measured case had a halogen, a precursor or a large ligand, or was on Mo or a silicide.", "In all 26 whole reactions that were checked against tabulated enthalpies (of metal halides, carbonyls and RuO₄), all four methods put the way from the gaseous precursor to the film too far uphill, by a mean 1.6 to 1.9 eV a molecule (47% to 57% of the mean size). Their spread doesn't show this error, and how it's shared among the steps is unknown.", "A random 162 steps were searched again on PET-MAD alone, about three times as hard and from another seed. In rev-vdW-DF2 its top was over 0.1 eV lower (about 14% of a typical barrier) in 24, and that much higher in 11. Only 10 of the lower ones were converged saddles that lead to the products, and those were at most 0.5 eV lower.", "As a test of the program alone, VASP made r²SCAN+rVV10 single points on the same structures for 1099 steps of smaller fragments without spin. Its barriers differed from our DFT code's by a mean 0.004 eV (0.6% of their mean size), and by at most 0.03."], "outcome": "The top is a saddle that was converged on DFT's forces, with a negative curvature along its mode. DFT relaxations from its two sides gave the structures before and after it. Those could stop at 0.05 eV/Å, so either may be a shelf and no true minimum.", "top_above_the_reactants_eV": {"rev-vdW-DF2": 1.34, "r²SCAN+rVV10": 1.33, "optB88-vdW": 1.37, "RPBE": 1.19, "range": "0.18 eV, 14% of their mean size (0.04 eV without RPBE)"}, "reaction_energy_eV": {"rev-vdW-DF2": 0.64, "r²SCAN+rVV10": 0.54, "optB88-vdW": 0.69, "RPBE": 0.38, "range": "0.31 eV, 55% of their mean size (0.15 eV without RPBE)", "signs": "agree"}, "rates": {"about": "By transition-state theory, at kT/h over the highest in free energy of the top and the two sides, with no tunnelling, diffusion or count of equivalent paths. Where two fragments meet, a constant is per site, and is to be multiplied by both coverages. The adsorbate's atoms vibrate harmonically on a rigid slab, with imaginary modes and those under 50 cm⁻¹ raised to that, which understates the entropy of what is loosely bound.", "°C": [200, 300, 400], "forward": {"rev-vdW-DF2_zero_point_change_to_the_top_eV": -0.05, "rev-vdW-DF2_prefactor_over_the_top_at_300_°C_per_s": "8.9e+12", "log10_rate_constant_per_s": {"rev-vdW-DF2": [-0.8, 1.6, 3.3], "r²SCAN+rVV10": [-0.8, 1.6, 3.3], "optB88-vdW": [-1.2, 1.3, 3.0], "RPBE": [0.7, 2.9, 4.4], "range": [1.9, 1.6, 1.4], "range_without_RPBE": [0.4, 0.3, 0.3]}}, "backward": {"rev-vdW-DF2_zero_point_change_to_the_top_eV": -0.02, "rev-vdW-DF2_prefactor_over_the_top_at_300_°C_per_s": "2.7e+12", "log10_rate_constant_per_s": {"rev-vdW-DF2": [5.2, 6.5, 7.4], "r²SCAN+rVV10": [4.2, 5.7, 6.7], "optB88-vdW": [5.4, 6.6, 7.5], "RPBE": [4.0, 5.5, 6.5], "range": [1.4, 1.1, 1.0], "range_without_RPBE": [1.2, 0.9, 0.8]}}}, "in_rev-vdW-DF2": {"apart": {"Al(N(CH3)2)(CH3)*": "Al to 2 Al and 1 Sc; N to 1 Sc", "Al(N(CH3)2)*": "Al to 3 Al", "CH3*": "C to 1 Al and 1 Sc; H to 1 Sc"}, "along_the_path": {"before": {"eV_against_the_top_on_the_structures_mesh": -1.35, "parting_Al1–C2_Å": 1.97, "bonded": "Al to 2 Al and 1 Sc; N to 1 Sc"}, "top": {"eV_against_the_top_on_the_structures_mesh": 0.0, "parting_Al1–C2_Å": 2.43, "bonded": "Al to 3 Al and 1 Sc; C to 1 Al"}, "after": {"eV_against_the_top_on_the_structures_mesh": -0.36, "parting_Al1–C2_Å": 3.98, "bonded": "Al to 2 Al and 1 Sc; C to 1 Al and 1 Sc; H to 1 Sc"}}, "at_the_top": {"bonds_to_the_slab_Å": {"Al1–Al(s)": [2.56, 2.6, 2.93], "Al1–Sc(s)": [3.12], "C2–Al(s)": [2.21]}, "own_bonds_Å": {"Al1–C2": 2.43, "Al1–N10": 1.8, "C6–N10": 1.45, "N10–C11": 1.45}, "bader_charge_e": -0.79, "bader_charges_e": {"Al1": 0.81, "C2": -0.79, "C6": 0.35, "N10": -1.42, "C11": 0.35}, "work_function_eV": {"clean": 4.43, "with_it": 3.96}, "d_band_centre_of_the_bonded_atoms_when_clean_eV": 1.95, "largest_move_of_a_slab_atom_Å": 0.36, "wavenumbers_cm-1": "100i 34 51 60 120 129 144 144 203 237 244 251 272 330 363 569 618 644 965 1053 1075 1120 1155 1240 1254 1335 1395 1398 1417 1420 1425 1449 1468 2789 2830 2855 2859 2889 2900 2940 2964 2977", "structure_Å": "Al1 0.00 0.00 1.76; C2 -2.38 0.36 2.07; H3 -1.75 0.12 2.95; H4 -2.95 1.24 2.41; H5 -3.09 -0.50 2.07; C6 0.23 -1.53 4.17; H7 -0.26 -1.20 5.11; H8 1.07 -2.19 4.44; H9 -0.50 -2.14 3.61; N10 0.68 -0.40 3.38; C11 1.68 0.40 4.05; H12 2.03 1.22 3.40; H13 1.29 0.86 4.98; H14 2.57 -0.20 4.33; Sc(s) 2.20 -1.19 -0.11; Al(s) -0.65 -1.50 -0.27; Al(s) -2.03 1.32 0.11; Al(s) 0.92 1.47 -0.12"}}, "run_times": ["a search for a fragment's poses with the learned potential PET-MAD (78 atoms): 688 s on 16 vCPUs (AMD EPYC).", "a search for a step's saddles with the learned potential PET-MAD (78 atoms): 685 s on 16 vCPUs (AMD EPYC).", "rev-vdW-DF2 search for a saddle and its ends in our DFT code, with the learned potential PET-MAD choosing the steps, 2 runs (78 atoms): 438 to 970 s each on 16 vCPUs (AMD EPYC).", "rev-vdW-DF2 relaxation of a slab in our DFT code (64 atoms): 17 s on 16 vCPUs (AMD EPYC).", "rev-vdW-DF2 single point on a slab in our DFT code, with a search for lower electronic states, 3 runs (64 to 78 atoms): 14 to 182 s each on 16 vCPUs (AMD EPYC).", "r²SCAN+rVV10 single point on a slab in our DFT code, with a search for lower electronic states, 2 runs (64 to 78 atoms): 59 to 87 s each on 16 vCPUs (AMD EPYC).", "optB88-vdW single point on a slab in our DFT code, with a search for lower electronic states, 2 runs (64 to 78 atoms): 23 to 62 s each on 16 vCPUs (AMD EPYC).", "RPBE single point on a slab in our DFT code, with a search for lower electronic states, 2 runs (64 to 78 atoms): 12 to 36 s each on 16 vCPUs (AMD EPYC).", "searches for saddles and their ends with a learned potential, and not DFT (78 atoms): 9 s on one shared H100.", "rev-vdW-DF2 force constants of an adsorbate by finite differences in our DFT code, 3 runs (78 atoms): 378 to 757 s each on 16 vCPUs (AMD EPYC, Intel Xeon)."]}